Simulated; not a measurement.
{"formula": "Sr2AlGeP", "space_group": "P2_1/m", "property": "point defect", "of": {"defect": "Ge on P's site"}, "method": {"name": "HSE06 supercell at one k-point, with the atoms held where r²SCAN+rVV10 left them after a search in PBEsol, and corrected for its size", "program": "VASP 6.6.1, with our DFT code for the band gap and the permittivities, and pydefect 0.10.1 for the correction"}, "notes": ["Charges from +1 to −1 were calculated, in a supercell of 50 atoms whose images lie 10.9 Å apart. There, at one mean-value k-point, away from Γ, VASP relaxed nine defect structures with PBEsol, and then, with r²SCAN+rVV10, the best at each charge that the defect held. A relaxation stops, often at its first step in the second functional, once it is predicted to gain under 4 meV more in the first or 8 meV in the second, and that gain is counted. One that runs out of steps may have up to 50 meV left. The size correction (after Kumagai and Oba) uses a static permittivity of 17 to 22 by axis.", "Only the nearest neighbours are listed, so longer bonds may be left out."], "caution": "Some of these results are doubtful; see the notes after them.", "structure": {"cell": {"a": 7.521, "b": 4.246, "c": 9.296, "beta": 107.16}, "sites": [["Sr", "2e", 0.176, 0.25, 0.4004], ["Sr", "2e", 0.2295, 0.25, 0.9625], ["Al", "2e", 0.5078, 0.25, 0.7311], ["Ge", "2e", 0.6812, 0.25, 0.3031], ["P", "2e", 0.8235, 0.25, 0.8238]], "relaxed_in": "r²SCAN+rVV10", "starting_structure": "a calculated one from the Alexandria database"}, "values": {"host_band_gap_eV": 0.68, "stable_charges": [0, -1], "transition_levels": [{"charges": "0/-1", "above_valence_band_eV": 0.52, "below_conduction_band_eV": 0.17}]}, "ground_state": {"method": "r²SCAN+rVV10", "program": "our DFT code", "energy_above_hull_meV_per_atom": 47, "magnetic_order": "none"}, "notes_on_the_results": {"notes": ["VASP then ran HSE06 on three of the defect's structures and on the perfect cell, with the atoms held. Those are the states that were stable in r²SCAN or might become so, and the hybrid hasn't tested any other charge. The valence-band top is the perfect cell's highest level, moved by r²SCAN's step from its k-point to the true top, and the gap of 0.7 eV is HSE06's by our DFT code.", "As the Fermi level rises through the gap, the defect's charge goes from 0 to −1. (0/−1) lies 0.52 eV above the valence-band top and 0.17 eV below the conduction-band bottom. No positive state was found to be stable in the gap (though the crossing (+1/0) lies only 0.19 eV inside the valence band).", "Counting from the valence-band top, the study from r²SCAN+rVV10's energies, in the same gap, has (0/−1) at 0.50 eV.", "At a charge of −1, it has 1 Al at 2.36 Å and 5 Sr at 2.92 to 3.05 Å, where P had 1 Al at 2.27 Å and 5 Sr at 2.94 to 3.01 Å. At a charge of 0, with one unpaired electron and 58% of the atoms' spin on one Ge, it has 1 Al at 2.38 Å and 5 Sr at 3.00 to 3.10 Å, where P had 1 Al at 2.27 Å and 5 Sr at 2.94 to 3.01 Å.", "Not every starting structure settled in the search for a distortion that traps a hole at a charge of −1, so a lower state at a charge of 0 may have been missed.", "The remaining notes are on the crystal's structure and ground state.", "In r²SCAN+rVV10, a gap as narrow as this crystal's is often half the real one, or less."], "on_the_method": {"known_error": "This sort of defect wasn't checked systematically, but donors' levels deeper than 0.1 eV were 0.3 eV from measured ones on average, and anion vacancies' 0.5 eV."}}, "run_times": {"this_property": ["Our DFT code, r²SCAN single point, 2 runs (10 atoms): 9 s (36 k-points) and 24 s (144 k-points) on 4 vCPUs (AMD EPYC).", "Our DFT code, r²SCAN single point with band energies (10 atoms, 84 k-points, bands at 142 k-points): 16 s on 16 vCPUs (AMD EPYC).", "Our DFT code, r²SCAN single point with band energies, 3 runs (10 atoms, 84 k-points): from 18 s to 19 s (both of those: bands at 30 k-points) on 4 vCPUs (AMD EPYC), summing to 55 s.", "Our DFT code, HSE06 single point with band energies (10 atoms, 48 k-points, bands at 4 k-points): 1.9 min on 16 vCPUs (Intel Xeon).", "Our DFT code, r²SCAN single point with band energies (10 atoms, 72 k-points, bands at 4 k-points): 12 s on 4 vCPUs (Intel Xeon).", "Our DFT code, r²SCAN DFPT Γ-point phonons, permittivity and Born charges with their ground state (10 atoms, 84 k-points, 360-point k-mesh for the density and further k-points of its own for the field's response): 4.4 min on 16 vCPUs (Intel Xeon).", "pydefect, finite-size charge corrections, 12 runs: 2 s each on 4 vCPUs, summing to 24 s.", "Its runs, timed or not, include those on the perfect crystal, and the semilocal search for the defect's structures."]}}